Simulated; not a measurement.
{"material": "Fd-3m YRh₂(111) on I4/mcm Zr₂Ni(110)", "family": "joints between two conductors", "design": {"substrate": "Zr2Ni", "film": "YRh2", "fit": 1}, "method": "One abrupt interface between two stoichiometric slabs in vacuum, at 0 K, with the film strained to the substrate. Indices are on the axes of each space group's standard setting. Each crystal was relaxed beforehand in r²SCAN+rVV10 in VASP. The learned potential PET-MAD ranked its faces and endings, and with D3 chose the arrangement, and but for magnetic metals and some other magnets set the film's thinning and inner displacements and each slab's far face, which DFT holds as they are. r²SCAN+rVV10 in our DFT code (PAW, 480 eV, dipole correction) relaxed up to 6 Å on each side of the interface, and the same atoms of each slab alone, for up to three pairs of endings. The values are those of the pair with the highest work of separation less the cost of its two cuts, which is the potential's less what the bare slabs gain in DFT.", "check_against_measurements": {"summary": "The works were compared with published values for 30 pairs. The 6 pairs of solid elements, whose values rest on estimated surface energies, were 0.27 J/m² off (root mean square), but the 24 of a metal on a carbide, nitride or boride, mostly measured as liquid drops and then raised by 28% (the median by which the solid metals' calculated surface energies exceed their liquids' measured surface tensions), were 1.3 J/m² too high on average, and their differences hardly beat predicting none (1.15 against 1.26 J/m²). The work functions of 41 faces, nearly all of elements, were 0.31 eV off, and 0.11 eV too low on average. Works between other compounds, and the distance, are unchecked. About a fifth of the library was added after this comparison: most of its magnets, ordered alloys and semimetals, every crystal of over 24 atoms, and those with Pr, Nd or a noble gas.", "properties": {"work of separation": {"bar": "missed, with an error in a change of 1.18 J/m², against a bar of 0.45 and 1.44 for predicting no change", "least_change_taken_as_resolved": "1.45 J/m²"}, "contact potential": {"bar": "missed, with an error in a change of 0.41 eV, against a bar of 0.30 and 0.82 for predicting no change", "least_change_taken_as_resolved": "0.45 eV"}}}, "warnings": ["Nothing tests how far the two crystals would react in time, or whether this interface could be grown. Other faces, endings or oxygen contents can give very different values."], "substrate": {"formula": "Zr2Ni", "space_group": "I4/mcm", "lattice_lengths_A": [6.451, 6.451, 5.235], "face": "(110)", "cells_in_the_ending": 1, "outer_planes_before_relaxing": "Zr, Ni₂ at 0.8 Å, Zr at 1.6 Å", "on_the_relaxed_bare_face": "each element's outermost atom lies at a depth of 0.0 Å for Zr and 0.6 Å for Ni", "bare_work_function_eV": 3.62}, "film": {"formula": "YRh2", "space_group": "Fd-3m", "lattice_lengths_A": [7.482, 7.482, 7.482], "face": "(111)", "cells_in_the_ending": 1, "outer_planes_before_relaxing": "Rh, Y at 0.5 Å, Rh₃ at 2.2 Å", "on_the_relaxed_bare_face": "each element's outermost atom lies at a depth of 0.0 Å for Rh and 0.4 Å for Y", "note": "The lattice lengths are the unstrained crystal's, and the bare levels the strained film's.", "bare_work_function_eV": 3.38}, "fit": "1 cell of YRh₂(111) on 1 of Zr₂Ni(110), with [1-10] along [001], in 23.9 Å² and 36 atoms; the film is strained by −0.4% and −1.1% in the plane and +0.8% along its normal", "values": {"work_of_separation_J_per_m2": 4.61, "shortest_distance_across_A": 2.51, "contact_potential_eV": -0.23}, "standard_errors": {}, "definitions": {"work_of_separation_J_per_m2": "The energy to part the interface into two relaxed slabs, with the film still strained.", "shortest_distance_across_A": "The shortest distance between an atom of the substrate and one of the film.", "contact_potential_eV": "The film's work function less the substrate's, on the bare faces that join."}, "search": ["the learned potential PET-MAD, with D3's dispersion, relaxed 48 placings of 6 pairs of endings, and has a work of separation of 4.98 J/m² for this one", "Zr₂Ni ends, before relaxing and in one cell of its face, in Zr, Ni₂ at 0.8 Å, Zr at 1.6 Å", "YRh₂ ends, before relaxing and in one cell of its face, in Rh, Y at 0.5 Å, Rh₃ at 2.2 Å"], "other_endings": ["in the same DFT with Zr₂Ni ending in Zr₂, Zr at 1.5 Å, Ni₂ at 2.3 Å and YRh₂ ending in Y, Rh₃ at 1.6 Å, which ranks 0.84 J/m² behind: contact potential −1.06 eV and work of separation 3.77 J/m², with a bare work function of 3.50 eV for Zr₂Ni, a bare work function of 2.43 eV for YRh₂ and Rh–Zr nearest across (its joined cell's furthest atom, of Y, moved 0.40 Å)", "in the same DFT with Zr₂Ni ending in Zr₂, Zr at 1.5 Å, Ni₂ at 2.3 Å, which ranks 0.97 J/m² behind: contact potential −0.11 eV and work of separation 3.64 J/m², with a bare work function of 3.50 eV for Zr₂Ni and Rh–Zr nearest across (its joined cell's furthest atom, of Y, moved 0.37 Å)"], "bonding": "shortest distance across 2.51 Å (Rh–Ni, the film's atom first); contacts within 1.17 times their covalent radii and 0.7 Å of both atoms' shortest: Rh–Ni 8.4 per nm² at 2.51–2.52 Å, Rh–Zr 25.1 per nm² at 2.66–3.17 Å, Y–Ni 8.4 per nm² at 2.82–2.83 Å, Y–Zr 12.6 per nm² at 3.19–3.28 Å", "structure": {"cell_A": [[5.235, 0.0, 0.0], [2.618, 4.561, 0.0], [0.0, 0.0, 38.4]], "symbols": "Zr Zr Zr Ni Ni Zr Zr Zr Zr Ni Ni Zr Zr Zr Zr Ni Ni Zr Y Rh Rh Rh Y Rh Y Rh Rh Rh Y Rh Y Rh Rh Rh Y Rh", "substrate_atoms": 18, "positions_from_the_learned_potential_A": [[5.23, 3.71, 6.61], [5.23, 0.87, 6.58], [2.62, 2.29, 7.76], [3.93, 0.01, 8.7], [1.31, 0.01, 8.7], [5.23, 2.28, 9.48], [2.62, 3.78, 10.98], [2.61, 0.79, 10.98], [5.24, 2.28, 12.5], [1.31, 0.0, 13.28], [3.93, 0.0, 13.28], [2.62, 2.28, 14.07], [5.23, 3.76, 15.55], [5.23, 0.76, 15.6], [2.61, 2.17, 17.11], [6.51, 4.44, 17.77], [3.94, 4.45, 17.77], [5.23, 1.92, 19.12], [5.25, 1.76, 31.82], [3.91, 4.03, 30.42], [2.63, 1.79, 30.41], [6.56, 4.03, 30.41], [5.23, 1.77, 28.68], [2.61, 0.25, 28.32], [2.61, 3.29, 27.7], [3.92, 1.01, 26.08], [5.23, 3.29, 26.08], [1.31, 1.01, 26.07], [2.61, 3.3, 24.45], [5.23, 1.77, 23.88], [2.61, 0.27, 23.42], [6.53, 2.58, 21.71], [5.23, 0.29, 21.67], [3.93, 2.57, 21.71], [2.61, 0.34, 20.28], [2.6, 3.24, 19.52]], "relaxed_positions_A": [[5.23, 3.71, 6.61], [5.23, 0.87, 6.58], [2.62, 2.29, 7.76], [3.93, 0.01, 8.7], [1.31, 0.01, 8.7], [5.23, 2.28, 9.48], [2.62, 3.78, 10.98], [2.61, 0.79, 10.98], [5.24, 2.28, 12.5], [1.31, 0.0, 13.28], [3.93, 0.0, 13.28], [2.61, 2.29, 14.07], [5.23, 3.79, 15.54], [5.24, 0.77, 15.56], [2.62, 2.17, 17.12], [6.54, 4.44, 17.77], [3.93, 4.44, 17.78], [5.23, 1.92, 19.06], [5.24, 1.75, 31.82], [3.9, 4.02, 30.42], [2.62, 1.77, 30.42], [6.56, 4.01, 30.41], [5.22, 1.75, 28.68], [2.6, 0.23, 28.32], [2.6, 3.28, 27.7], [3.92, 1.0, 26.08], [5.22, 3.28, 26.08], [1.3, 1.0, 26.08], [2.61, 3.28, 24.46], [5.22, 1.77, 23.9], [2.61, 0.24, 23.39], [6.53, 2.53, 21.71], [5.23, 0.24, 21.75], [3.94, 2.53, 21.69], [2.62, 0.32, 20.24], [2.6, 3.24, 19.55]], "largest_force_eV_per_A": 0.025}, "run_times": ["structure search with the learned potential PET-MAD and D3 (36 atoms): 116 s on 16 vCPUs (Intel Xeon).", "r²SCAN+rVV10 relaxation of a slab in our DFT code, 3 runs (18 to 36 atoms): 52 to 168 s each on 16 vCPUs (AMD EPYC).", "r²SCAN+rVV10 single point of a slab in our DFT code, 3 runs (18 to 36 atoms): 40 to 202 s each on 16 vCPUs (AMD EPYC).", "r²SCAN+rVV10 relaxation of a slab in our DFT code, 4 runs (18 to 36 atoms): 37 to 98 s each on 16 vCPUs (AMD EPYC).", "r²SCAN+rVV10 single point of a slab in our DFT code, 4 runs (18 to 36 atoms): 31 to 126 s each on 16 vCPUs (AMD EPYC, Intel Xeon)."]}